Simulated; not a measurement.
{"formula": "C3H5N2O4PZn", "space_group": "P2_1/c", "property": "electric field gradients and quadrupole couplings", "method": {"name": "r²SCAN+rVV10", "program": "dft", "known_error": "In our tests on 74 crystals, 83 quadrupole couplings of various elements lay typically 10% from the measured ones, and within 25% four times in five, though small ones can be far off."}, "notes": ["The gradients are for atoms at rest. Vzz is the tensor's principal value of largest size. A coupling is the size of eQVzz/h, for the isotope's tabulated quadrupole moment Q (Stone, IAEA, INDC(NDS)-0833, 2021). A site's number counts its element's sites in the structure's order.", "Our tests had no ²H, and no ¹⁴N in a molecule. Where water or a CH₃, NH₃ or NH₄ group turns, a measured coupling is an average, and can be far smaller.", "The remaining notes are on the crystal's structure and ground state.", "The gap in r²SCAN+rVV10 is typically 20 to 30% too narrow, by our tests."], "caution": "Some of these results are doubtful; see the notes after them.", "structure": {"cell": {"a": 5.069, "b": 7.56, "c": 17.258, "beta": 90.96}, "sites": [["Zn", "4e", 0.1742, 0.1424, 0.42], ["C", "4e", 0.0876, 0.1482, 0.2489], ["C", "4e", 0.2013, 0.2033, 0.182], ["C", "4e", 0.444, 0.2086, 0.7818], ["P", "4e", 0.3259, 0.7394, 0.9868], ["O", "4e", 0.1926, 0.6893, 0.0621], ["O", "4e", 0.2086, 0.5849, 0.4509], ["O", "4e", 0.2804, 0.6035, 0.9226], ["O", "4e", 0.3782, 0.2264, 0.9975], ["N", "4e", 0.241, 0.2043, 0.311], ["N", "4e", 0.4248, 0.2065, 0.7041], ["H", "4e", 0.0903, 0.5727, 0.243], ["H", "4e", 0.1449, 0.1865, 0.122], ["H", "4e", 0.2684, 0.4734, 0.4761], ["H", "4e", 0.3967, 0.6502, 0.6848], ["H", "4e", 0.4441, 0.6544, 0.8347]], "relaxed_in": "r²SCAN+rVV10", "starting_structure": "a measured one from the Crystallography Open Database"}, "values": {"sites": {"Zn": {"Vzz_1e21_V_per_m2": 2.71, "asymmetry": 0.57, "isotope": "67Zn", "quadrupole_coupling_size_MHz": 8.0, "highest_NQR_line_MHz": 2.27}, "C1": {"Vzz_1e21_V_per_m2": -2.05, "asymmetry": 0.19}, "C2": {"Vzz_1e21_V_per_m2": -2.8, "asymmetry": 0.15}, "C3": {"Vzz_1e21_V_per_m2": -2.01, "asymmetry": 0.05}, "P": {"Vzz_1e21_V_per_m2": 2.4, "asymmetry": 0.2}, "O1": {"Vzz_1e21_V_per_m2": 9.13, "asymmetry": 0.32, "isotope": "17O", "quadrupole_coupling_size_MHz": 5.65, "highest_NQR_line_MHz": 1.66}, "O2": {"Vzz_1e21_V_per_m2": 11.9, "asymmetry": 0.82, "isotope": "17O", "quadrupole_coupling_size_MHz": 7.38, "highest_NQR_line_MHz": 2.01}, "O3": {"Vzz_1e21_V_per_m2": 9.43, "asymmetry": 0.34, "isotope": "17O", "quadrupole_coupling_size_MHz": 5.84, "highest_NQR_line_MHz": 1.71}, "O4": {"Vzz_1e21_V_per_m2": 8.91, "asymmetry": 0.49, "isotope": "17O", "quadrupole_coupling_size_MHz": 5.51, "highest_NQR_line_MHz": 1.59}, "N1": {"Vzz_1e21_V_per_m2": -4.48, "asymmetry": 0.63, "Vzz_axis": "at 52° to its shortest bond (to C)", "isotope": "14N", "quadrupole_coupling_size_MHz": 2.22, "highest_NQR_line_MHz": 2.01}, "N2": {"Vzz_1e21_V_per_m2": -3.1, "asymmetry": 0.81, "Vzz_axis": "at 90° to the line to its nearest atom, an H", "isotope": "14N", "quadrupole_coupling_size_MHz": 1.53, "highest_NQR_line_MHz": 1.46}, "H1": {"Vzz_1e21_V_per_m2": 2.97, "asymmetry": 0.09, "isotope": "2H", "quadrupole_coupling_size_MHz": 0.206, "highest_NQR_line_MHz": 0.159}, "H2": {"Vzz_1e21_V_per_m2": 2.87, "asymmetry": 0.07, "isotope": "2H", "quadrupole_coupling_size_MHz": 0.199, "highest_NQR_line_MHz": 0.152}, "H3": {"Vzz_1e21_V_per_m2": 2.94, "asymmetry": 0.13, "isotope": "2H", "quadrupole_coupling_size_MHz": 0.203, "highest_NQR_line_MHz": 0.159}, "H4": {"Vzz_1e21_V_per_m2": 2.86, "asymmetry": 0.1, "isotope": "2H", "quadrupole_coupling_size_MHz": 0.198, "highest_NQR_line_MHz": 0.153}, "H5": {"Vzz_1e21_V_per_m2": 2.72, "asymmetry": 0.14, "isotope": "2H", "quadrupole_coupling_size_MHz": 0.188, "highest_NQR_line_MHz": 0.148}}}, "ground_state": {"method": "r²SCAN+rVV10", "program": "dft", "energy_above_hull_meV_per_atom": 124, "magnetic_order": "none"}, "notes_on_the_results": {"notes": ["By Löwdin's projections, N1's p orbital along the axis of Vzz holds 1.55 electrons, and the two across it 1.25 each on average; N2's p orbital along the axis of Vzz holds 1.46 electrons, and the two across it 1.26 each on average. These counts move charge from anions to cations, so they compare only between sites with like neighbours, and to about 0.03 electron. In our tests such counts followed large changes of a gradient, but not always those of about 10%.", "Where the asymmetry is near 1, Vzz's sign and axis say little."]}, "run_times": {"this_property": ["r²SCAN+rVV10 single point with electric field gradients (64 atoms, 64 k-points): 31 s on 16 vCPUs (AMD EPYC).", "r²SCAN+rVV10 single point (64 atoms, 64 k-points): 41 s on 16 vCPUs (AMD EPYC).", "Together these used 19 vCPU-minutes."]}}